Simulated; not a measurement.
{"formula": "Sm5DyN6", "space_group": "C2/m", "property": "refractive index and optical absorption", "method": {"name": "r²SCAN by independent particles, moved to HSE06's gap, without excitons, local fields, phonons or spin–orbit coupling", "program": "our DFT code", "known_error": "We have no test with 4f electrons held in the core, and in our tests on 54 other crystals with direct gaps over 1.2 eV, it missed the refractive index measured below the gap by 3% on average."}, "notes": ["The onsets share the error of HSE06's gap. In our tests on six semiconductors with 4f electrons in the core, HSE06's gap was narrower than the measured one, mostly an edge of absorption, by 0.35 eV on average and by up to 0.6.", "Coordinates of k are in the reciprocal axes of the conventional cell.", "The remaining notes are on the crystal's structure and ground state.", "Sm and Dy are calculated as trivalent, with their 4f electrons held in the core, so those moments and levels are left out. Their PAW files are pslibrary's, regenerated with an added f projector that was set by agreement with VASP.", "Sm's empty 4f level may really lie below the conduction band, and narrow the gap."], "caution": "Some of these results are doubtful; see the notes after them.", "structure": {"cell": {"a": 6.157, "b": 10.662, "c": 6.156, "beta": 109.47}, "sites": [["Sm", "2a", 0, 0, 0], ["Sm", "4g", 0, 0.334, 0], ["Sm", "4h", 0, 0.1668, 0.5], ["Dy", "2d", 0, 0.5, 0.5], ["N", "4i", 0.2539, 0, 0.7478], ["N", "8j", 0.2468, 0.3356, 0.7475]], "relaxed_in": "r²SCAN", "starting_structure": "a calculated one from the Alexandria database"}, "values": {"refractive_index_at_long_wavelengths": 3.46, "electronic_permittivity": 12.0, "refractive_index_at_589_nm": 2.77, "birefringence_at_long_wavelengths": 0.008, "birefringence_at_589_nm": 0.005, "abbe_number": null, "onset_of_direct_absorption_at_1_per_μm_eV": 0.92, "onset_above_band_gap_eV": 0.24, "onset_of_direct_absorption_at_10_per_μm_eV": 0.97, "direct_absorption_at_589_nm_per_μm": 23, "efficiency_of_an_ideal_solar_cell_0.5_μm_thick_by_direct_absorption_percent": 19.1}, "ground_state": {"method": "r²SCAN", "program": "our DFT code", "energy_above_hull_meV_per_atom": 6, "magnetic_order_without_4f_moments": "none"}, "notes_on_the_results": {"notes": ["Every transition is moved up by 0.51 eV, which makes the least direct gap 0.92 eV, as in HSE06. The band gap in HSE06 is 0.68 eV, and without phonons nothing is absorbed between the two.", "The transition across r²SCAN's least direct gap, at the zone-boundary point k = (0.5, 0.5, −0.5), is allowed: its Kane energy 2|p|²/m is 2.79 eV, as a mean over polarisations. That is summed over the 2 transitions within about 0.03 eV of the lowest.", "Up to 8 eV, the mean ε₂, smoothed by 0.1 eV, has a peak of 9.1 at 1.1 eV.", "Light of 589 nm lies above the direct gap, so the index there is the real part of a complex one, which we haven't tested and which can change fast with the wavelength. The mean index doesn't rise from 656 nm to 486, where it is 2.87 and 2.64, so it has no Abbe number.", "Sunlight (AM1.5G) offers 61.1 mA/cm² above the band gap of 0.68 eV, of which a film 500 nm thick on a mirror, with no reflection at its front, absorbs 52.0 by direct transitions. With only the radiative loss of a perfect absorber with that gap, a film's efficiency would be 19.1%. That is as uncertain as the absorption near the edge.", "The shift exceeds the gap that it corrects, so the strength of the absorption near the edge is uncertain. The 4f electrons of Sm and Dy are held in the core, so every transition from or to them is missing, and the real crystal can absorb light below these onsets.", "The remaining notes are on the crystal's structure and ground state.", "In r²SCAN, a gap as narrow as this crystal's is often half the real one, or less."]}, "run_times": {"this_property": ["Our DFT code, HSE06 single point with band energies, 2 runs (12 atoms, 100 k-points): 6.5 min (bands at 2 k-points) and 7.5 min (bands at 8 k-points) on 16 vCPUs (Intel Xeon).", "Our DFT code, r²SCAN single point with independent-particle optics (12 atoms, 192 k-points, 48-point k-mesh for the optics, 118 bands, k·p interpolation between the k-points): 2.4 min on 4 vCPUs (Intel Xeon).", "Our DFT code, r²SCAN single point with independent-particle optics (12 atoms, 192 k-points, 1 k-point for the optics, 45 empty bands): 46 s on 4 vCPUs (Intel Xeon).", "Together these used 3.9 vCPU-hours."]}}